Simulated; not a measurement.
{"formula": "ScRh2Cu", "space_group": "P4/mmm", "property": "magnetic ground state among collinear orders", "method": {"name": "r²SCAN", "program": "dft", "known_error": "On metals with no moment on V to Ni or in an f shell in our tests, it told rightly whether a magnet has a net moment or is an antiferromagnet in 4 of 7, gave moments to 7 of 18 that have no magnetic order, and made weak magnets' moments several times too large. Its competing phases and elements may have used any of our builds. Put on one zero, their energies agreed within 0.13 meV per atom in nine of ten, but about one magnetic run in fifty ended in another state."}, "notes": ["The moments are spins alone, and a site's is that within a sphere whose radius is about 0.4 of its atom's shortest bond."], "caution": "Some of these results are doubtful; see the notes after them.", "structure": {"cell": {"a": 3.971, "c": 3.644}, "sites": [["Sc", "1a", 0, 0, 0], ["Rh", "2e", 0, 0.5, 0.5], ["Cu", "1c", 0.5, 0.5, 0]], "relaxed_in": "r²SCAN", "starting_structure": "a calculated one from the Alexandria database"}, "values": {"magnetic_order": "ferromagnetic", "kind_of_order_is_decided_in_this_method": true, "net_moment_μB_per_formula_unit": 0.59, "magnetisation_T": 0.12, "site_moments_μB": {"Sc": -0.04, "Rh": 0.29, "Cu": 0.1}, "spin_polarisation_at_fermi_level_percent": -45, "list_of_orders": [{"order": "parallel spins", "energy_meV_per_magnetic_atom": 0}, {"order": "no moments", "energy_meV_per_magnetic_atom": 4.7}]}, "ground_state": {"method": "r²SCAN", "program": "dft", "energy_above_hull_meV_per_atom": 37}, "notes_on_the_results": {"notes": ["By their coarse meshes of k-points, the list's energies can be several meV off.", "The polarisation is averaged over about 0.1 eV, and is negative since it favours the minority spin.", "DFT often gives a metal weak moments that the real one lacks, so this one's may not be real.", "This is the lowest state found from seven collinear starts. The list's distances and energies, per Rh, are from rougher runs with fewer k-points, on the structure relaxed from parallel spins. With the two compared states relaxed and with the full k-points, the best other state lies 5.2 meV per Rh higher."]}}